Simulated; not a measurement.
{"title": "A matched pair for the selective deposition of Ru: Ru(PhEt)(Et-chd), with hexyne as the inhibitor, on TiN(100) and on Si₃N₄", "precursor": "Ru(PhEt)(Et-chd) [(1-ethyl-1,4-cyclohexadiene)(ethylbenzene)ruthenium]", "inhibitor": "hexyne [3-hexyne]", "co-reactant": "H₂ [hydrogen]", "series": ["Selective deposition: each precursor, after hexyne [3-hexyne], on two surfaces. The first is bare TiN(100), and the second is amorphous Si₃N₄ with 4.3 NH₂ and 4.3 NH per nm²", "Selective deposition: Ru(PhEt)(Et-chd) [(1-ethyl-1,4-cyclohexadiene)(ethylbenzene)ruthenium], after each inhibitor, on two surfaces. The first is bare TiN(100), and the second is amorphous Si₃N₄ with 4.3 NH₂ and 4.3 NH per nm²"], "method": "Plane-wave PAW DFT, on periodic slabs. Learned potentials quenched any glass and proposed the poses and paths, and r²SCAN+rVV10 refined the lowest, so it gives the structures, bond lengths and charges. The other functionals' energies are single points on those structures, with hybrids only where the slab has a gap. A lower pose or path may exist, and only a few sorts of first reaction were searched. On a layer those were up to three sorts at what is left of the surface, and one attack on the inhibitor.", "known_errors": "Such calculations failed our test of whether they predict a measured selectivity. A kinetic rule, which we fixed beforehand, turned their energies into a call of growth on one surface, on the other, or with no selectivity. It was right for 22 of 50 published cases (44%), where always saying “no selectivity” is right for 25. Of the 25 selective cases it got 6 and had 3 backwards, and it called 9 of the other 25 selective. Where all the functionals agreed it was right for 19 of 38. On 24 further cases it got 11, as does that same guess. This tests the slabs, the energies and that rule together, and says nothing of any one energy's accuracy. The simpler comparisons of rates that are given here weren't tested themselves, and neither they nor the methods' agreement should be read as a forecast of whether or where a film grows. Each surface is one small, ideal patch, which is taken to stay as it is. A rate is that of the most reactive site that was found, however scarce, so a face with few such sites can seem as reactive as one with many. Steps, grain boundaries, dirt, later reactions, the precursor's decomposition in the gas and the growth of nuclei are left out, so a ratio of first steps' rates isn't a film's selectivity. This method's transition states missed our check against measurements: r²SCAN+rVV10 put 18 of 19, mostly of small molecules on silicon and metals, lower against the gas than experiments do, and was off by 0.38 eV on average (76% of their mean size, or 3.7 decades in a rate at 250 °C), and rev-vdW-DF2 by 0.30 eV (59%). A second check judged r²SCAN+rVV10's mean errors by pass marks that we fixed beforehand. Its measurements are mostly of small molecules, and its desorptions mostly of weakly bound ones, near 200 K. The 55 free-energy barriers to desorption from metals were 22% off, mostly too high, which passes, but is no better than guessing one value for all (rev-vdW-DF2 was 30% off, mostly too low, and misses). Without Au and Ag r²SCAN+rVV10's error is 32%, which would miss. The 31 on bare oxides and graphite were 18% off, which passes (rev-vdW-DF2 was 29% off, and misses). The 20 prefactors of desorption were 1.5 decades off, mostly too high, which only just passes, but is no better than guessing one value for all. The 16 free-energy barriers to a first reaction on metals were 26% off, mostly too low, which misses (rev-vdW-DF2 was 26% off, mostly too low, and misses). The 14 free-energy barriers to a layer's decomposition on metals were 51% off, mostly too high, which misses, and is no better than guessing one value for all (rev-vdW-DF2 was 50% off, and misses). The worst was four times too high, in a perfect layer that left its fragments no free site, and 3 more layers gave no value. The 10 chances that a precursor reacts at a collision were 4.2 decades off, too high in 8, which misses, and is no better than guessing one value for all (rev-vdW-DF2 was 4.0 decades off, too high in 8, and misses). About half of those references are our estimates from the dose that saturates a face, whereas the calculation is for its best site. The 12 chances that H₂ or CH₄ reacts at a collision with a metal were 1.6 decades off, too high in 12, which passes (rev-vdW-DF2 was 1.0 decades off, too high in 10, and passes). The 43 full layers' densities were 27% off, which misses. On metals the outcome was right for 42 of 43 molecules that react on heating, and 18 of 27 that leave whole, which misses. Another 5 of its slowest cases hadn't ended. No rate was checked for a precursor of Mo, Ru or Hf, on a native oxide, or for any precursor on a layer. The Si₃N₄ slab isn't in its lowest form. The values here count from the slab as it was prepared, unless they say otherwise.", "definitions": "Energies are electronic ones, in eV, with no zero-point term. A binding energy, a top and a reaction energy count from the surface and the molecule apart, and are negative where they lie lower. A reaction's top is its highest saddle, or what stands in for one, and its products may lie higher still. Its barrier is that top above the whole molecule's bound state, as it's given. No barrier was searched between that state and the gas or a path's start, so the desorption barrier is taken as the binding's size. A reaction's values are those of the site where its path was followed, and its product may lie lower at another. A table of the fastest reaction's rates takes each method's own fastest at each temperature. But on a layer each reaction's way in from the gas was followed too, and gives the top where it's the harder step. A layer's loss counts from the intact layer, with any co-reactant apart. It's that of one of the better-held molecules, so a weaker one may go sooner, and the last ones later. A method that has no value for it is given r²SCAN+rVV10's in the fates. Those and the uptakes are a freshly dosed layer's, before any co-reactant. A star marks what is bound to the surface, and ·H a molecule or ligand that has taken up a hydrogen.", "rates": {"about": "Rates are by transition-state theory, from each named method's energies on r²SCAN+rVV10's structures, with a value for each temperature. The spread is the range of the methods' logarithms. rev-vdW-DF2 and optB88-vdW are close kin, so their agreement shows little. Gases are ideal, with their translation, rigid rotation, symmetry number and spin. Calculated vibrations are r²SCAN+rVV10's harmonic ones, of the whole molecule and of the surface's light atoms that it engages. A small imaginary one counts as real, and any under 50 cm⁻¹ is raised to that. Estimated vibrations come from a rule of ours, which turns a gas's rigid motions into soft vibrations and is fitted to calculated ones, so their prefactors are only typical ones. On 919 calculated states, most of them outside that fit, it misses the free energy's thermal part by 12% on average (about 13-fold in a rate at 280 °C), and by far more with bulky ligands, so it's shifted to match a like calculated state where there is one. For a bulky precursor that is bonded or reacting on an insulator's layer, that shift instead comes from fits of ours to how tightly its structure is held, made on about 4,000 calculated states. With each face left out in turn, they miss those states' thermal part by 5% on average (about threefold in a rate at 250 °C). They're less sure in the most crowded states, and at a top that is no saddle. On a conductor's layer the same fits are used, and are less sure, since they were made on insulators. They're corrected there by half of their mean miss on the clean face, for that precursor or else for others. Every site is taken to cover 0.2 nm², to match the calculated one, to ignore its neighbours and to trap each molecule that strikes it while it's empty. Desorption follows from that by detailed balance. “At once” marks a constant over kT/h, about 10¹³ s⁻¹, where this theory fails and no spread is given. A reaction's rate is how fast an unreacted site is converted for good, if that were its only reaction. A product can fall back until its by-product leaves, or until a further step uses it up, which is assumed to take a second. Only the time that a site spends unreacted is counted, so a rate can exceed that step's. A layer's group that leaves as a molecule counts as lost only once it's in the gas. An H atom that splits off an arriving molecule on a metal is assumed not to return. The rate includes the wait for a molecule, so it can't exceed the collisions, and methods that all reach that limit may still differ on the barrier. Tunnelling, other conformers and a weakly bound molecule's free gliding are left out, so the spread isn't the whole error. These are single steps on an ideal face, and not rates of growth.", "celsius": [150, 250, 350], "pressures_Pa": {"precursor": 10, "inhibitor": 100, "co-reactant": 100}}, "surfaces": {"TiN(100)": {"is": "bare TiN(100)", "work_function_eV": {"r²SCAN+rVV10": 2.79}}, "Si₃N₄": {"is": "amorphous Si₃N₄ with 4.3 NH₂ and 4.3 NH per nm²", "note": "This is one patch of 1.2 nm² of one glass, whose sites differ from each other and from other patches'. Its top has tetrahedra that share an edge, which may be unusually reactive.", "slab's_band_edges_from_the_vacuum_eV": {"r²SCAN+rVV10": {"highest_filled": -4.53, "lowest_empty": -0.76}, "HSE06-D3(BJ)": {"highest_filled": -5.15, "lowest_empty": -0.75}}}}, "precursor_on_the_clean_surfaces": {"TiN(100)": {"cell": "1.16 nm², 104 atoms before the gas, 3×3 k-points and 510 eV", "doubts": ["Some of these results are doubtful; see the notes after them."], "whole_molecule": {"held_by": "no bond or hydrogen bond, going by distances", "shortest_distances_Å": {"its H to the face's Ti": 2.38}, "its_most_stretched_bond": "Ru–C, by 4%", "bader_charge_of_the_bound_molecule_e": -0.11, "binding_energy_eV": {"r²SCAN+rVV10": -1.24, "rev-vdW-DF2": -1.01, "optB88-vdW": -1.31, "spread": "0.30 eV (24%)"}, "vibrations": "calculated", "desorption": {"log10_rate_constant_per_second": {"r²SCAN+rVV10": [4.2, 6.9, 8.7], "rev-vdW-DF2": [7.0, 9.2, 10.6], "optB88-vdW": [3.4, 6.2, 8.1], "spread": [3.6, 3.0]}}}, "fastest_reaction_by_r²SCAN+rVV10_at_250_C": {"equation": "Ru(PhEt)(Et-chd) → Ru(PhEt)* + Et-chd*", "doubts": ["Some of these results are doubtful; see the notes after them."], "sort": "scission of its Ru–Et-chd bond", "lengths_at_its_top_Å": {"Ru–C, parting": 2.12}, "bader_charge_of_the_gas's_atoms_at_its_end_e": -0.46, "vibrations": "calculated", "log10_prefactor_per_second_at_250_C": 13.0, "notes_on_the_results": {"doubts": ["Another proposed path, which might be lower, came to nothing in DFT.", "Its saddle is very loose, or another motion's.", "On its path the molecule comes near its periodic image, so the values include that contact.", "Its reaction energy is that of a lower form of the product, to which no way was calculated."]}}, "other_reactions": [{"equation": "Ru(PhEt)(Et-chd) → Ru(Et-chd)* + PhEt*", "notes_on_the_results": {"doubts": ["No path was found."]}}], "notes_on_the_results": {"doubts": ["The bound molecule comes within 2.4 Å of its periodic image, so its energy includes that contact.", "The lowest pose, at -1.90 eV in r²SCAN+rVV10, has one of the molecule's own bonds open. It isn't taken as the bound molecule, as a reaction's path opens such a bond on its way. That can be easy, and a molecule that settles in that pose is held more firmly, and may face higher barriers, than is given.", "No result was reached for scission of its Ru–PhEt bond, which might be fast."]}}, "Si₃N₄": {"cell": "1.16 nm², 105 atoms before the gas, 1×1 k-points and 510 eV", "doubts": ["Some of these results are doubtful; see the notes after them."], "whole_molecule": {"held_by": "no bond or hydrogen bond, going by distances", "shortest_distances_Å": {"its H to the face's Si": 2.91}, "bader_charge_of_the_bound_molecule_e": -0.02, "binding_energy_eV": {"r²SCAN+rVV10": -1.01, "rev-vdW-DF2": -0.88, "optB88-vdW": -1.17, "HSE06-D3(BJ)": -1.16, "ωB97M-V": -1.13, "spread": "0.29 eV (29%)"}, "vibrations": "calculated", "desorption": {"log10_rate_constant_per_second": {"r²SCAN+rVV10": [7.4, 9.5, 10.8], "rev-vdW-DF2": [8.9, 10.7, 11.9], "optB88-vdW": [5.5, 7.9, 9.5], "HSE06-D3(BJ)": [5.7, 8.1, 9.7], "ωB97M-V": [8.3, 9.9]}}}, "fastest_reaction_by_r²SCAN+rVV10_at_250_C": {"equation": "Ru(PhEt)(Et-chd) → Ru(PhEt)* + Et-chd", "doubts": ["Its top is the highest structure on the lowest way through all that DFT's search calculated, and may be no true saddle.", "Some of these results are doubtful; see the notes after them."], "sort": "loss of its Et-chd to the gas", "lengths_at_its_top_Å": {"Ru–C, parting": 4.72, "Ru–N, forming": 2.32}, "desorption_barrier_of_the_by_product_eV": {"rev-vdW-DF2": 0.47, "optB88-vdW": 0.73, "HSE06-D3(BJ)": 0.61}, "vibrations": "calculated", "log10_prefactor_per_second_at_250_C": 15.1, "notes_on_the_results": {"doubts": ["An approximate top stands in for its transition state, so its rate is rough.", "The total spin changes on its way, and that crossing wasn't calculated."]}}, "other_reactions": [{"equation": "N–H* + Ru(PhEt)(Et-chd) → N–Ru(PhEt)(Et-chd·H)*", "doubts": ["Some of these results are doubtful; see the notes after them."], "notes_on_the_results": {"doubts": ["At 250 °C its product mostly falls back.", "Its path passes through a reacted state 0.4 eV below its product in r²SCAN+rVV10, in which the new bonds aren't yet those of the equation. The reaction may stop there, and that earlier step has no rate of its own here."]}}, {"equation": "N–H* + Ru(PhEt)(Et-chd) → N–Ru(Et-chd)(PhEt·H)*", "doubts": ["Some of these results are doubtful; see the notes after them."], "notes_on_the_results": {"doubts": ["At 250 °C its product mostly falls back.", "On its path the molecule comes near its periodic image, so the values include that contact."]}}], "notes_on_the_results": {"doubts": ["The bound molecule comes within 2.9 Å of its periodic image, so its energy includes that contact."]}}}, "inhibitor_on_the_clean_surfaces": {"TiN(100)": {"cell": "1.16 nm², 104 atoms before the gas, 3×3 k-points and 510 eV", "whole_molecule": {"held_by": "2 bonds between its C and the face's Ti", "shortest_distances_Å": {"its C to the face's Ti": 2.04}, "its_most_stretched_bond": "C–C, by 9%", "bader_charge_of_the_bound_molecule_e": -0.81, "binding_energy_eV": {"r²SCAN+rVV10": -1.14, "rev-vdW-DF2": -0.75, "optB88-vdW": -0.95, "spread": "0.39 eV (34%)"}, "vibrations": "calculated", "desorption": {"log10_prefactor_per_second_at_250_C": 17.9, "log10_rate_constant_per_second": {"r²SCAN+rVV10": [4.8, 7.4, 9.0], "rev-vdW-DF2": [9.4, 11.1, 12.2], "optB88-vdW": [7.0, 9.1, 10.5], "spread": [4.6, 3.7, 3.2]}}}, "fastest_reaction_by_r²SCAN+rVV10_at_250_C": {"equation": "hexyne → C₆H₉* + H*, by C–H scission, on the face's metal atoms", "doubts": ["Some of these results are doubtful; see the notes after them."], "sort": "scission of one of its C–H bonds on the face's metal atoms", "lengths_at_its_top_Å": {"C–H, parting": 1.64}, "bader_charge_of_the_gas's_atoms_at_its_end_e": -1.1, "reaction_energy_eV": {"r²SCAN+rVV10": -0.83, "rev-vdW-DF2": -0.46, "optB88-vdW": -0.69, "spread": "0.37 eV (45%)"}, "vibrations": "calculated", "log10_prefactor_per_second_at_250_C": 13.6, "notes_on_the_results": {"doubts": ["By r²SCAN+rVV10 at 250 °C its H could return within a second, so its rate holds only if that H is carried off.", "Its reaction energy is that of a lower form of the product, to which no way was calculated."]}}, "other_reactions": [{"equation": "hexyne → C₆H₁₀*, with new covalent bonds", "r²SCAN+rVV10": {"reaction_energy_eV": -0.85}, "notes_on_the_results": {"doubts": ["At 250 °C its product mostly falls back."]}}, {"equation": "hexyne → C₆H₉* + H*, by C–H scission, with the H going to the face's N", "r²SCAN+rVV10": {"reaction_energy_eV": -0.33}, "notes_on_the_results": {"doubts": ["At 250 °C its product mostly falls back."]}}]}, "Si₃N₄": {"cell": "1.16 nm², 105 atoms before the gas, 1×1 k-points and 510 eV", "whole_molecule": {"held_by": "no bond or hydrogen bond, going by distances", "shortest_distances_Å": {"its C to the face's H": 2.4}, "bader_charge_of_the_bound_molecule_e": 0.0, "binding_energy_eV": {"r²SCAN+rVV10": -0.74, "rev-vdW-DF2": -0.69, "optB88-vdW": -0.89, "HSE06-D3(BJ)": -0.83, "ωB97M-V": -0.82, "spread": "0.20 eV (27%)"}, "vibrations": "calculated", "desorption": {"log10_prefactor_per_second_at_250_C": 16.9, "log10_rate_constant_per_second": {"r²SCAN+rVV10": [9.3, 10.7, 11.7], "rev-vdW-DF2": [9.9, 11.2, 12.1], "optB88-vdW": [7.5, 9.3, 10.5], "HSE06-D3(BJ)": [8.3, 9.9, 11.0], "ωB97M-V": [8.4, 10.0, 11.1], "spread": [2.4, 1.9, 1.6]}}}, "fastest_reaction_by_r²SCAN+rVV10_at_250_C": {"equation": "N–H* + hexyne → N–(hexyne·H)*", "doubts": ["Some of these results are doubtful; see the notes after them."], "sort": "addition of the face's N–H across its C≡C bond", "lengths_at_its_top_Å": {"N–H, parting": 1.05, "H–C, forming": 1.93, "C–N, forming": 1.87}, "bader_charge_of_the_gas's_atoms_at_its_end_e": 0.39, "reaction_energy_eV": {"r²SCAN+rVV10": -1.73, "rev-vdW-DF2": -1.67, "optB88-vdW": -1.76, "HSE06-D3(BJ)": -1.84, "ωB97M-V": -1.67, "spread": "0.17 eV (10%)"}, "vibrations": "calculated", "log10_prefactor_per_second_at_250_C": 11.1, "notes_on_the_results": {"doubts": ["Its reaction energy is that of a lower form of the product, to which no way was calculated."]}}, "other_reactions": [{"equation": "hexyne → C₆H₁₀*, with new covalent bonds", "doubts": ["Some of these results are doubtful; see the notes after them."], "r²SCAN+rVV10": {"reaction_energy_eV": -1.77}, "notes_on_the_results": {"doubts": ["Bonds changed as its surface was relaxed, so that may differ from its description.", "Its reaction energy is that of a lower form of the product, to which no way was calculated."]}}]}}, "inhibitor_layers": {"TiN(100)": {"form": "a layer of C₆H₉ from hexyne, held by C–Ti bonds (hexyne → C₆H₉* + ½ H₂)", "doubts": ["Some of these results are doubtful; see the notes after them."], "molecules_in_the_cell": 5, "molecules_per_nm2": 2.8, "height_Å": 5.1, "bonds_to_the_face": {"C–Ti": {"for_each_molecule": 2.0, "mean_Å": 2.38}}, "share_of_the_face_hidden_from_above": 0.89, "widest_opening_from_above_Å": 1.5, "widest_opening_with_one_missing_Å": 4.6, "energy_of_adding_the_first_eV": {"r²SCAN+rVV10": -0.92, "rev-vdW-DF2": -0.7, "optB88-vdW": -0.86, "spread": "0.22 eV (24%)"}, "notes_on_the_results": {"doubts": ["The program warned of the cell with 1 molecule (density in vacuum).", "The program warned of the cell with 2 molecules (density in vacuum).", "The program warned of the cell with 3 molecules (density in vacuum).", "The program warned of the cell with 4 molecules (density in vacuum).", "The program warned of the cell with 5 molecules (density in vacuum).", "The program warned of the cell with 6 molecules (density in vacuum).", "The program warned of the layer with a hole (density in vacuum)."]}}, "Si₃N₄": {"no_layer": "No layer was built, since by r²SCAN+rVV10 the whole molecule leaves within a second even at 100 °C, and no reaction that was found would leave a lasting product within an hour at 1 kPa and up to 400 °C."}}, "precursor_on_a_full_layer": {"TiN(100)": {"cell": "1.78 nm², with 235 atoms in the slab and its layer, 2×2 k-points and a cutoff of 510 eV", "not_searched": ["No attack on the inhibitor was searched, since none of the usual sorts suits it and this precursor.", "The clean face's reaction Ru(PhEt)(Et-chd) → Ru(Et-chd)* + PhEt* wasn't searched here."], "whole_molecule": {"held_by": "no bond or hydrogen bond, going by distances", "shortest_distances_Å": {"its H to an inhibitor's C": 2.47}, "height_of_its_Ru_above_the_undisturbed_layer's_highest_heavy_atom_Å": 2.4, "bader_charge_of_the_bound_molecule_e": 0.0, "binding_energy_eV": {"r²SCAN+rVV10": -0.85, "rev-vdW-DF2": -0.73, "optB88-vdW": -1.07, "spread": "0.34 eV (40%)"}, "vibrations": "estimated", "desorption": {"log10_prefactor_per_second_at_250_C": 19.1, "log10_rate_constant_per_second": {"r²SCAN+rVV10": [10.2, 12.0, 13.1], "rev-vdW-DF2": [11.8, "at once", "at once"], "optB88-vdW": [7.7, 9.9, 11.4], "spread": [4.1, null, null]}}}}}, "precursor_on_a_layer_with_one_molecule_missing": {"TiN(100)": {"cell": "1.78 nm², with 220 atoms in the slab and its layer, 2×2 k-points and a cutoff of 510 eV", "not_searched": ["No attack on the inhibitor was searched, since none of the usual sorts suits it and this precursor.", "The clean face's reaction Ru(PhEt)(Et-chd) → Ru(Et-chd)* + PhEt* wasn't searched here."], "whole_molecule": {"held_by": "no bond or hydrogen bond, going by distances", "shortest_distances_Å": {"its H to the face's Ti": 3.06}, "height_of_its_Ru_above_the_undisturbed_layer's_highest_heavy_atom_Å": 0.3, "bader_charge_of_the_bound_molecule_e": -0.01, "binding_energy_eV": {"r²SCAN+rVV10": -1.04, "rev-vdW-DF2": -0.86, "optB88-vdW": -1.22, "spread": "0.36 eV (35%)"}, "vibrations": "estimated", "desorption": {"log10_prefactor_per_second_at_250_C": 19.1, "log10_rate_constant_per_second": {"r²SCAN+rVV10": [8.0, 10.1, 11.5], "rev-vdW-DF2": [10.2, 11.9, 13.0], "optB88-vdW": [8.4, 10.1]}}}}}, "comparison": {"about": "These are calculated steps on ideal slabs, and no forecast of whether or where a film grows, even where the methods agree. A rule that we built on such steps called 22 of 50 published cases of selective deposition rightly (44%), where always saying “no selectivity” gets 25. What follows comes from the same states as the rates above. The precursor's uptake is how often an empty site gains it for at least a second. Where the bound molecule stays that long, every collision is assumed to count, less any that a calculated saddle before that state turns back. Otherwise it's the collisions times the chance of its likeliest reaction that leaves its central atom there. It has a range where a product can fall back or carry that atom off, or where the whole molecule, if it ignored its neighbours, would fill most sites but leaves within a second, as the further step that uses that state up takes a second or no time. Where r²SCAN+rVV10 has a by-product leave within that second, its calculated exit is the further step, and gives no range. By our own criterion the inhibitor stays where a lone molecule takes the layer's form within 100 s at 100 Pa, and then can't return to the gas within a second. A form that loses an H to a metal, or an acidic one to a bare metallic nitride's N or a metal's adsorbed O (whose hop to the metal is assumed), stays instead unless it's over 0.2 eV uphill in free energy, with that H adsorbed or gone as H₂ at 0.1 Pa, and always where we lack the H's energy. The layer is then taken to be complete, unless heat removes one of its molecules, or takes one over the top of a scission on a metal (other than a β hydrogen's), within a second, which may only thin it, and the precursor then has no rate. Nor has it where a form that wouldn't last crosses such a top, or loses one of two fragments other than H, sooner than it returns to the gas. Otherwise, where no form stays the surface is taken to be clean, though a few molecules may still break there, and where only another form does, whose layer wasn't calculated, the precursor has no rate. A layer is full by our own cut-off on what a further molecule gains, and a missing molecule's site is as it was before the inhibitor came. Further bonds, cross-links and reactions of a molecule's leftover ligands are left out, and only a few sorts of loss were searched. A form that has given off a by-product is assumed not to return, though on a hydroxylated oxide it might, by taking a neighbouring OH's proton.", "the_inhibitor's_fate": {"TiN(100)": {"note": "These leave out its decomposition, which has no calculated rate.", "r²SCAN+rVV10": ["stays unless it decomposes", "stays unless it decomposes", "stays unless it decomposes"], "rev-vdW-DF2": ["reacts too slowly to stay", "reacts too slowly to stay", "stays but may not fill its layer"], "optB88-vdW": ["stays unless it decomposes", "stays unless it decomposes", "stays unless it decomposes"]}, "Si₃N₄": {"r²SCAN+rVV10": ["reacts too slowly to stay", "reacts too slowly to stay", "reacts too slowly to stay"], "rev-vdW-DF2": ["reacts too slowly to stay", "reacts too slowly to stay", "reacts too slowly to stay"], "optB88-vdW": ["reacts too slowly to stay", "reacts too slowly to stay", "reacts too slowly to stay"], "HSE06-D3(BJ)": ["reacts too slowly to stay", "reacts too slowly to stay", "reacts too slowly to stay"], "ωB97M-V": ["reacts too slowly to stay", "reacts too slowly to stay", "reacts too slowly to stay"]}}, "log10_of_the_precursor's_uptake_on_TiN(100)_over_that_on_Si₃N₄": {"without the inhibitor": {"r²SCAN+rVV10": ["8.6 to 10.9", 7.9, 6.2], "rev-vdW-DF2": ["5.5 to 11.6", "4.7 to 8.9", "4.2 to 7.2"], "optB88-vdW": ["5.9 to 18.2", "5.0 to 8.8", "4.4 to 6.5"], "spread": [7.3, 3.2, 2.0]}}, "at_250_C": {"the inhibitor": "By r²SCAN+rVV10, on TiN(100) the inhibitor stays unless it decomposes, and on Si₃N₄ it reacts too slowly to stay. On TiN(100) the layer's form lasts only if the H that it loses is carried off. On TiN(100) no rate is given for the layer's loss by heat or H₂. By rev-vdW-DF2, on TiN(100) it reacts too slowly to stay.", "without the inhibitor": "By r²SCAN+rVV10, on TiN(100) the precursor is taken up by reacting (Ru(PhEt)(Et-chd) → Ru(PhEt)* + Et-chd*), at about 10^-3 s⁻¹. On TiN(100) that reaction may have an easier way than the one that is given, so the rate may be too low. On TiN(100) a reaction whose path wasn't found could be faster. On Si₃N₄ the precursor is taken up by reacting (Ru(PhEt)(Et-chd) → Ru(PhEt)* + Et-chd), at under 10^-10 s⁻¹. On Si₃N₄ the top is approximate, so the rate is rough. On Si₃N₄ that reaction may have an easier way than the one that is given, so the rate may be too low. Its calculated uptake is at least tenfold faster on TiN(100) by all 3 methods. It's under 10^-4 s⁻¹ on both by rev-vdW-DF2."}}, "run_times": {"about": "Measured hours of all the calculations that this pair draws on, most of which other records share. A card is a GPU.", "programs": ["dft", "dft", "PET-MAD-S 1.6.0", "simple-dftd3 1.7"], "r²SCAN+rVV10": {"core_hours": 1852.8, "card_hours": 2.1}, "rev-vdW-DF2": {"core_hours": 137.69}, "optB88-vdW": {"core_hours": 127.12}, "HSE06-D3(BJ)": {"core_hours": 1.02, "card_hours": 0.15}, "ωB97M-V": {"core_hours": 1.68, "card_hours": 0.24}, "searches, and other runs": {"core_hours": 647.87, "card_hours": 0.23}}}